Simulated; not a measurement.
{"reaction": "[Sc(C₃H₂O₄)(H₂O)₄]⁺ + C₃H₂O₄²⁻ ⇌ [Sc(C₃H₂O₄)₂(H₂O)₂]⁻ + 2 H₂O", "what": "Binding of C₃H₂O₄²⁻, to give Sc(III) with 2 × malonate, at a net charge of −1", "ligand": {"name": "malonate", "as_a_neutral_molecule": "C₃H₄O₄", "SMILES_without_its_movable_protons,_and_with_its_donors_numbered": "[O-:1]C(=[O:2])CC([O-:3])=[O:4]"}, "about": "An equilibrium in water at 25 °C and infinite dilution, of the sort that decides what wet etches, cleans and polishes dissolve and keep in solution. A complex here has one central atom, and is given in its lowest form found, with whatever number of bound waters that has. Ions and ligands are crossed to fill series, so many of these species would really precipitate, polymerise or react further, or form too slowly to be seen, and none of that is considered.", "series": ["Binding of C₃H₂O₄²⁻, to give M(III) with 2 × malonate, at a net charge of −1", "Binding of L, with a charge of −2, to give Sc(III) with 2 × L, at a net charge of −1", "Binding of C₃H₂O₄²⁻, to give Sc(III) with n × malonate, at a net charge of +3 − 2n"], "method": {"solvent": "There are two models of the water, both inside a continuum. The fuller one gives each solute 12 explicit outer waters, beyond any that are bound to its centre. The other has no outer waters. The continuum has no hydrogen bonds, and hydrates small or highly charged ions too weakly, so without outer waters a reaction that neutralises charge is often too favourable by many powers of ten.", "structures": "The learned potential OrbMol-v2, with a cheap continuum and corrections from DFT, searched the number of bound waters, the donors, the protons' places, the shape and the conformation. The lowest forms were then relaxed in B3LYP-D4 by PySCF, in C-PCM water with SMD's radii, with def2-SVP on H to F, def2-TZVP on heavier atoms (less the main groups' f functions), and diffuse functions on N, chalcogens and halogens. They were ranked by their free energy in ωB97M-V, the main method, less 8 kJ/mol for each bound water, which is our estimate of its gain from outer waters. The lowest was given outer waters, as were any close second and any likely form with one or two more bound waters, which may last only among outer ones. The lowest of those was then taken, by that method and the potential's vibrations, or by DFT's own where those were in doubt. It's used in every method. The model with no outer waters uses the form from which that cluster was begun, which needn't be its own lowest. Except under its clusters, a species is described below as it is with no outer waters.", "outer_waters": "The learned potential searched about 250 arrangements of the outer waters on that form, and B3LYP-D4 relaxed the whole of the likeliest cluster in which the solute keeps its protons and ligands. Its vibrations are from one-sided differences of DFT's forces, less the potential's estimate of their anharmonic error. A solute X has the chemical potential of X(H₂O)₁₂, less that of (H₂O)₁₂ at a twelfth of the liquid's concentration. One minimum so stands for the liquid's many arrangements. Bound waters may come off as it relaxes, which leaves more than 12 outer ones, and those further ones are subtracted at water's own chemical potential. The solute's conformation isn't searched again among the waters, so it may keep an inner hydrogen bond that they would really open. A free ligand, or an ion with only water's ligands, usually has the mean of two or three independent searches. Any CCSD(T) value with outer waters is ωB97M-V's, plus what CCSD(T) changes in the reaction without them, in which each proton is for this counted as H₃O⁺ less H₂O. There is none if a species has another form among the waters.", "free_energies": "All methods share the terms for nuclear motion: a rigid rotor with B3LYP-D4's unscaled harmonic vibrations, from differences of its forces, with Grimme's free-rotor entropy for modes under about 100 cm⁻¹. Small imaginary wavenumbers, which waters' nearly free turns often give, count as real. The terms include the spin's multiplicity and the symmetry number, which for a complex and its clusters is that of its donors on the nearest ideal polyhedron, halved if it's chiral and its ligand isn't. A linear complex has the whole molecule's, if that is larger. Other forms, conformers and orbital degeneracy aren't counted. Solutes are at 1 mol/L, and water is the pure liquid.", "energies": "Final energies are single points by PySCF, in the def2-TZVPD basis with density fitting, in SMD's continuum of water at 25 °C, with SMD18's radii for Br and I and at least 2 Å for each metal. Elements past Kr have def2's scalar-relativistic core potentials, and there is no other relativity, no spin–orbit coupling and no counterpoise correction. The second continuum is C-PCM, with 1.2 times the van der Waals radii (1.32 Å for H, and at least 2.4 Å for metals) and no surface tensions. The values in a vacuum are on the same structures. There most ions with two or more negative charges don't bind their last electrons, which only the basis holds in.", "water": "With outer waters, a water molecule's chemical potential is the step from (H₂O)₁₂ to (H₂O)₁₃, by the means of about 16 searches of each. Without them, it's that of one molecule in the continuum, at 55.34 mol/L.", "properties": "Charges, spins and Wiberg's bond orders are of ωB97M-V's orbitals in SMD, in intrinsic atomic orbitals that are built on the free atoms' Hartree–Fock orbitals. The frontier levels are that calculation's too, where the lowest empty one is often a diffuse state, and the dipole is about the centre of mass.", "tests": "Of 464 species that were searched again with twice the starts, 13 came out over 14 kJ/mol lower with outer waters, which is 2.5 powers of ten in a constant, and 13 as much higher. The largest fall was 25 kJ/mol. Of 925 searches of outer waters on ions that had several, 1 ended over 25 kJ/mol above their middle one, or the lower of two. Such a stray is left out, but wouldn't be noticed in a complex with a ligand, which nearly always has only one. In 189 reactions with no outer waters, ωB97M-V/def2-QZVPPD was 2.9 kJ/mol from the main method on average (4.2% of their free energies' mean size). In 189 reactions with no outer waters, ωB97M-V by Psi4 was 0.9 kJ/mol from the main method on average (1.3% of their free energies' mean size).", "runs": "The runs below include those on rival forms, whose warnings needn't apply to the forms that are used."}, "results": [{"model": "with 12 outer waters", "equation": "[Sc(C₃H₂O₄)(H₂O)₄]⁺ + C₃H₂O₄²⁻ ⇌ [Sc(C₃H₂O₄)₂(H₂O)₂]⁻ + 2 H₂O", "known_error": "Against 553 binding constants that were measured, or follow from measured constants, ωB97M-V's values with 12 outer waters were 2.5 powers of ten off on average (50% of their mean size), with a mean error of +1.8. The other methods' average misses were: PBE0-D3(BJ) 3.3, r²SCAN-D4 2.9, CCSD(T) 2.5 (on 131). Between like-charged cases that differ only in the ion or the ligand, the 2741 changes were off by 67% of their measured mean size, and 92% of the 1754 of a power of ten or more had the right sign. Within one oxidation state, the 2708 changes were off by 67% of their measured mean size, and 92% of the 1736 of a power of ten or more had the right sign. The check of ωB97M-V, whose marks were 2 powers of ten, 50% and 85%, was missed. For the 172 with a ligand that we class, like this one, as binding by two donors, the mean error was +2.3, with a standard deviation of 1.8. For the 7 with this case's charges, the mean error was +0.3, with a standard deviation of 2.8. For the 7 with this ion, the mean error was +0.7, with a standard deviation of 2.4. For the 6 with this ligand, the mean error was +1.2, with a standard deviation of 2.1.", "scatter": "Independent searches of one solute's outer waters scatter by about 6 kJ/mol, which here is a standard deviation of about 1.5 in the value.", "log₁₀ K of binding": {"ωB97M-V": 4.4, "PBE0-D3(BJ)": 5.3, "r²SCAN-D4": 4.4}, "agreement": "The 3 methods agree in sign, and span 0.9, or 20% of ωB97M-V's value. They share the structures and the model of the water, whose errors aren't in that spread."}, {"model": "with no outer waters", "equation": "[Sc(C₃H₂O₄)(H₂O)₄]⁺ + C₃H₂O₄²⁻ ⇌ [Sc(C₃H₂O₄)₂(H₂O)₂]⁻ + 2 H₂O", "known_error": "Against 553 binding constants that were measured, or follow from measured constants, ωB97M-V's values with no outer waters were 9.3 powers of ten off on average (185% of their mean size), with a mean error of +9.3. The other methods' average misses were: PBE0-D3(BJ) 10.0, r²SCAN-D4 10.1, LC-ωPBE-D3(BJ) 10.4, CCSD(T) 9.1 (on 188). Between like-charged cases that differ only in the ion or the ligand, the 2741 changes were off by 121% of their measured mean size, and 93% of the 1754 of a power of ten or more had the right sign. Within one oxidation state, the 2708 changes were off by 120% of their measured mean size, and 93% of the 1736 of a power of ten or more had the right sign. The check of ωB97M-V, whose marks were 2 powers of ten, 50% and 85%, was missed. For the 172 with a ligand that we class, like this one, as binding by two donors, the mean error was +9.8, with a standard deviation of 4.6. For the 7 with this case's charges, the mean error was +9.1, with a standard deviation of 3.3. For the 7 with this ion, the mean error was +13.3, with a standard deviation of 3.9. For the 6 with this ligand, the mean error was +11.8, with a standard deviation of 3.9.", "log₁₀ K of binding": {"ωB97M-V": 17.0, "PBE0-D3(BJ)": 17.3, "r²SCAN-D4": 17.5, "LC-ωPBE-D3(BJ)": 17.2}, "agreement": "The 4 methods agree in sign, and span 0.5, or 3% of ωB97M-V's value. They share the structures and the model of the water, whose errors aren't in that spread.", "in_another_continuum": {"ωB97M-V in C-PCM": 25.5}}], "free_energy's_parts_kJ_per_mol": {"ωB97M-V energy in a vacuum": -1075.8, "ωB97M-V SMD solvation": 979.4, "B3LYP-D4 nuclear motion, with spin and symmetry": -0.5, "total with no outer waters": -96.8, "ωB97M-V change to the model with outer waters": 71.6, "total with 12 outer waters": -25.3}, "species": [{"species": "[Sc(C₃H₂O₄)(H₂O)₄]⁺", "spin": "singlet", "coordination_number": 6, "shape": "octahedral", "opposite_each_other": ["H₂O and H₂O", "H₂O and carboxyl O of C₃H₂O₄", "H₂O and carboxyl O of C₃H₂O₄"], "bonds_to_the_centre": [{"donor": "carboxyl O of C₃H₂O₄", "B3LYP-D4_lengths_Å": [2.015, 2.025], "ωB97M-V_bond_orders": [0.57, 0.55]}, {"donor": "H₂O", "B3LYP-D4_lengths_Å": [2.164, 2.168, 2.175, 2.192], "ωB97M-V_bond_orders": [0.36, 0.36, 0.34, 0.33]}], "ωB97M-V_charges_e": {"Sc": 1.47, "C₃H₂O₄": -1.28, "H₂O, on average": 0.2}, "most_positive_proton": {"on": "O", "ωB97M-V_charge_e": 0.449, "B3LYP-D4_bond_length_Å": 0.971}, "ωB97M-V_levels_eV": {"highest filled": -10.144, "lowest empty": 0.402}, "ωB97M-V_dipole_D": 27.11, "ωB97M-V_SMD_solvation_energy_kJ_per_mol": -525.2, "B3LYP-D4_zero_point_energy_kJ_per_mol": 394.5, "symmetry_number": 2, "searched": {"relaxations by the learned potential": 440, "constitutions ranked by DFT": 52, "forms that DFT began to relax": 14}, "other_forms": [{"form": "[Sc(C₃H₂O₄)(H₂O)₅]⁺", "spin": "singlet", "shape": "capped trigonal prismatic", "donors": {"carboxyl O of C₃H₂O₄": 2, "H₂O": 5}, "free_energy_above_it_with_no_outer_waters_kJ_per_mol": {"ωB97M-V": 6.6, "PBE0-D3(BJ)": 12.0, "r²SCAN-D4": 3.8, "LC-ωPBE-D3(BJ)": 13.8}}, {"form": "[Sc(C₃H₂O₄)(H₂O)₆]⁺", "spin": "singlet", "shape": "square antiprismatic", "donors": {"carboxyl O of C₃H₂O₄": 2, "H₂O": 6}, "free_energy_above_it_with_no_outer_waters_kJ_per_mol": {"ωB97M-V": 23.5, "PBE0-D3(BJ)": 35.8, "r²SCAN-D4": 19.6, "LC-ωPBE-D3(BJ)": 38.1}}], "forms_compared_with_outer_waters": {"about": "Each is from its own search, and as DFT left it. Their free energies are by ωB97M-V and the learned potential's vibrations, and are unsure by about 10 kJ/mol. ", "forms": [{"form": "[Sc(C₃H₂O₄)(H₂O)₄]⁺", "spin": "singlet", "shape": "octahedral", "donors": {"carboxyl O of C₃H₂O₄": 2, "H₂O": 4}, "free_energy_kJ_per_mol": 0}, {"form": "[Sc(C₃H₂O₄)(H₂O)₆]⁺", "spin": "singlet", "shape": "square antiprismatic", "donors": {"carboxyl O of C₃H₂O₄": 2, "H₂O": 6}, "free_energy_kJ_per_mol": 9}, {"form": "[Sc(C₃H₂O₄)(H₂O)₅]⁺", "spin": "singlet", "shape": "capped trigonal prismatic", "donors": {"carboxyl O of C₃H₂O₄": 2, "H₂O": 5}, "free_energy_kJ_per_mol": 13}]}, "its_clusters_with_outer_waters": [{"hydrogen_bonds_given_to_the_outer_waters": 8, "hydrogen_bonds_taken_from_them": 3, "ωB97M-V_charge_on_them_e": 0.52, "B3LYP-D4_bonds_to_the_centre_Å": {"carboxyl O of C₃H₂O₄": [2.066, 2.09], "H₂O": [2.119, 2.121, 2.146, 2.152]}, "ωB97M-V_chemical_potential_less_that_with_no_outer_waters_kJ_per_mol": -53.9}]}, {"species": "C₃H₂O₄²⁻", "spin": "singlet", "ωB97M-V_most_negative_donor's_charge_e": -0.79, "ωB97M-V_levels_eV": {"highest filled": -9.178, "lowest empty": 1.145}, "ωB97M-V_dipole_D": 4.65, "ωB97M-V_SMD_solvation_energy_kJ_per_mol": -908.0, "B3LYP-D4_zero_point_energy_kJ_per_mol": 134.9, "symmetry_number": 1, "searched": {"relaxations by the learned potential": 176, "constitutions ranked by DFT": 1, "forms that DFT began to relax": 2}, "its_clusters_with_outer_waters": [{"hydrogen_bonds_given_to_the_outer_waters": 0, "hydrogen_bonds_taken_from_them": 9, "ωB97M-V_charge_on_them_e": -0.65, "ωB97M-V_chemical_potential_less_that_with_no_outer_waters_kJ_per_mol": -29.5}, {"hydrogen_bonds_given_to_the_outer_waters": 0, "hydrogen_bonds_taken_from_them": 9, "ωB97M-V_charge_on_them_e": -0.65, "ωB97M-V_chemical_potential_less_that_with_no_outer_waters_kJ_per_mol": -34.2}, {"hydrogen_bonds_given_to_the_outer_waters": 0, "hydrogen_bonds_taken_from_them": 9, "ωB97M-V_charge_on_them_e": -0.63, "ωB97M-V_chemical_potential_less_that_with_no_outer_waters_kJ_per_mol": -34.3}]}, {"species": "[Sc(C₃H₂O₄)₂(H₂O)₂]⁻", "spin": "singlet", "coordination_number": 6, "shape": "octahedral", "opposite_each_other": ["H₂O and carboxyl O of C₃H₂O₄", "H₂O and carboxyl O of C₃H₂O₄", "carboxyl O of C₃H₂O₄ and carboxyl O of C₃H₂O₄"], "bonds_to_the_centre": [{"donor": "carboxyl O of C₃H₂O₄", "B3LYP-D4_lengths_Å": [2.051, 2.06, 2.072, 2.077], "ωB97M-V_bond_orders": [0.51, 0.5, 0.47, 0.46]}, {"donor": "H₂O", "B3LYP-D4_lengths_Å": [2.206, 2.223], "ωB97M-V_bond_orders": [0.32, 0.31]}], "ωB97M-V_charges_e": {"Sc": 1.38, "C₃H₂O₄, on average": -1.37, "H₂O, on average": 0.18}, "most_positive_proton": {"on": "O", "ωB97M-V_charge_e": 0.442, "B3LYP-D4_bond_length_Å": 0.971}, "ωB97M-V_levels_eV": {"highest filled": -9.95, "lowest empty": 0.618}, "ωB97M-V_dipole_D": 14.75, "ωB97M-V_SMD_solvation_energy_kJ_per_mol": -392.1, "B3LYP-D4_zero_point_energy_kJ_per_mol": 409.8, "symmetry_number": 1.0, "searched": {"relaxations by the learned potential": 308, "constitutions ranked by DFT": 32, "forms that DFT began to relax": 9}, "other_forms": [{"form": "[Sc(C₃H₂O₄)₂(H₂O)₃]⁻", "spin": "singlet", "shape": "pentagonal bipyramidal", "donors": {"carboxyl O of C₃H₂O₄": 4, "H₂O": 3}, "free_energy_above_it_with_no_outer_waters_kJ_per_mol": {"ωB97M-V": 28.5, "PBE0-D3(BJ)": 33.7, "r²SCAN-D4": 23.0, "LC-ωPBE-D3(BJ)": 35.3}}], "B3LYP-D4_harmonic_wavenumbers_cm⁻¹": "23 25 33 52 67 78 79 80 93 107 109 128 130 136 166 206 230 234 259 264 290 338 347 359 370 392 393 450 451 483 492 558 561 653 654 714 716 809 811 952 961 971 972 974 976 1162 1164 1291 1292 1319 1321 1391 1393 1394 1420 1566 1568 1616 1617 1636 1650 3045 3046 3161 3162 3749 3751 3828 3828", "B3LYP-D4_atoms_Å": "Sc 0.000 0.000 0.000; O -0.150 -1.395 1.524; C -0.660 -2.579 1.597; O -0.865 -3.163 2.669; C -0.978 -3.282 0.279; C -1.734 -2.454 -0.756; O -1.327 -1.246 -0.964; O -2.675 -2.963 -1.378; H -1.516 -4.216 0.473; H -0.005 -3.534 -0.181; O 0.009 1.368 -1.563; C 0.673 1.428 -2.667; O 0.713 2.441 -3.379; C 1.406 0.163 -3.112; C 2.246 -0.536 -2.046; O 1.700 -0.724 -0.890; O 3.388 -0.925 -2.322; H 0.624 -0.558 -3.410; H 2.025 0.380 -3.990; O 1.368 1.201 1.276; O -1.603 1.226 0.891; H -1.664 2.183 0.741; H 1.046 1.981 1.756; H -1.899 1.069 1.802; H 2.249 1.430 0.940", "forms_compared_with_outer_waters": {"about": "Each is from its own search, and as DFT left it. Their free energies are by ωB97M-V and the learned potential's vibrations, and are unsure by about 10 kJ/mol. ", "forms": [{"form": "[Sc(C₃H₂O₄)₂(H₂O)₂]⁻", "spin": "singlet", "shape": "octahedral", "donors": {"carboxyl O of C₃H₂O₄": 4, "H₂O": 2}, "free_energy_kJ_per_mol": 0}, {"form": "[Sc(C₃H₂O₄)₂(H₂O)₃]⁻", "spin": "singlet", "shape": "pentagonal bipyramidal", "donors": {"carboxyl O of C₃H₂O₄": 4, "H₂O": 3}, "free_energy_kJ_per_mol": 4}]}, "its_clusters_with_outer_waters": [{"hydrogen_bonds_given_to_the_outer_waters": 4, "hydrogen_bonds_taken_from_them": 8, "ωB97M-V_charge_on_them_e": -0.13, "B3LYP-D4_bonds_to_the_centre_Å": {"carboxyl O of C₃H₂O₄": [2.077, 2.081, 2.096, 2.111], "H₂O": [2.124, 2.169]}, "ωB97M-V_chemical_potential_less_that_with_no_outer_waters_kJ_per_mol": -33.0}], "the_first_cluster's_B3LYP-D4_atoms_Å": "Sc 0.000 0.000 0.000; O -0.171 -1.610 1.331; C -0.816 -2.723 1.286; O -1.152 -3.341 2.314; C -1.119 -3.319 -0.077; C -1.698 -2.373 -1.125; O -1.314 -1.152 -1.124; O -2.492 -2.831 -1.966; H -1.766 -4.197 0.029; H -0.150 -3.662 -0.485; O 0.063 1.401 -1.537; C 0.523 1.367 -2.728; O 0.431 2.342 -3.505; C 1.162 0.078 -3.223; C 2.078 -0.643 -2.241; O 1.683 -0.763 -1.020; O 3.149 -1.115 -2.657; H 0.324 -0.612 -3.432; H 1.693 0.255 -4.164; O 1.401 0.978 1.336; O -1.561 1.159 0.856; H -1.653 2.124 0.611; H 1.164 1.259 2.262; H -1.762 1.066 1.835; H 2.282 0.536 1.381; O 1.501 2.394 -6.049; H 1.115 2.367 -5.142; H 1.213 3.245 -6.413; O -2.898 -1.030 -4.036; H -3.234 -1.559 -4.774; H -2.774 -1.676 -3.300; O 3.550 -0.752 1.061; H 3.178 -1.338 1.758; H 2.982 -0.917 0.275; O -1.802 3.734 0.191; H -1.181 4.259 0.718; H -1.561 3.922 -0.752; O -1.937 0.960 3.463; H -1.856 0.026 3.781; H -1.068 1.354 3.696; O 0.729 1.668 3.842; H 0.970 0.905 4.429; H 1.138 2.456 4.232; O 1.145 -0.655 5.154; H 1.658 -0.791 5.964; H 1.596 -1.183 4.443; O 2.037 -2.017 3.009; H 1.251 -1.782 2.468; H 1.883 -2.965 3.228; O -1.452 -1.571 4.487; H -1.289 -2.206 3.754; H -0.560 -1.332 4.819; O -1.240 4.253 -2.439; H -0.825 5.119 -2.574; H -0.604 3.599 -2.824; O 1.097 -4.574 3.552; H 0.233 -4.256 3.216; H 0.958 -4.714 4.501; O 5.118 -2.146 -0.971; H 4.412 -1.821 -1.577; H 4.845 -1.777 -0.111"}], "run_times": ["a search by a learned potential (OrbMol-v2, with a cheap continuum), with single points by B3LYP-D4 in C-PCM water in PySCF (31 atoms): 802 s on 16 vCPUs (AMD EPYC).", "relaxation of the likeliest forms by B3LYP-D4 in C-PCM water, in PySCF, 3 runs (28 to 31 atoms): 1,066 to 1,149 s each on 16 vCPUs (AMD EPYC).", "a search by a learned potential (OrbMol-v2, with a cheap continuum), with single points and forces by B3LYP-D4 in C-PCM water in PySCF, 2 runs (31 to 37 atoms): 776 to 1,551 s each on 16 vCPUs (AMD EPYC, Intel Xeon).", "a search by a learned potential (OrbMol-v2, with a cheap continuum), with single points by B3LYP-D4 in C-PCM water in PySCF, 2 runs (3 to 9 atoms): 18 to 68 s each on 8 vCPUs (AMD EPYC).", "relaxation of the likeliest forms by B3LYP-D4 in C-PCM water, in PySCF, 2 runs (3 to 9 atoms): 17 to 71 s each on 4 vCPUs (AMD EPYC).", "vibrations by B3LYP-D4 in C-PCM water, in PySCF, 2 runs (3 to 9 atoms): 5 to 139 s each on 4 vCPUs (AMD EPYC).", "def2-TZVPD single points in PySCF, in four functionals in SMD water, and in ωB97M-V also in C-PCM and a vacuum, 4 runs (3 to 22 atoms): 11 to 848 s each on 4 vCPUs (AMD EPYC, Intel Xeon).", "def2-TZVPD single points in PySCF, in four functionals in SMD water, and in ωB97M-V also in C-PCM and a vacuum, 10 runs (25 to 31 atoms): 704 to 1,545 s each on 8 vCPUs (AMD EPYC, Intel Xeon).", "vibrations by B3LYP-D4 in C-PCM water, in PySCF, 5 runs (22 to 28 atoms): 577 to 1,533 s each on 16 vCPUs (AMD EPYC, Intel Xeon).", "a search for forms with more bound waters by a learned potential (OrbMol-v2, with a cheap continuum), with single points by B3LYP-D4 in C-PCM water in PySCF, 2 runs (28 to 31 atoms): 129 to 189 s each on 8 vCPUs (Intel Xeon).", "a search of outer waters by a learned potential (OrbMol-v2, with a cheap continuum), 9 runs (45 to 64 atoms): 874 to 1,894 s each on 32 vCPUs (AMD EPYC, Intel Xeon).", "relaxation with outer waters by B3LYP-D4 in C-PCM water, in PySCF, 5 runs (61 to 64 atoms): 1,026 to 2,373 s each on 32 vCPUs (AMD EPYC, Intel Xeon).", "def2-TZVPD single points in PySCF, in three functionals in SMD water, 5 runs (58 to 64 atoms): 1,069 to 1,971 s each on 32 vCPUs (AMD EPYC, Intel Xeon).", "relaxation with outer waters by B3LYP-D4 in C-PCM water, in PySCF, 4 runs (45 to 58 atoms): 764 to 1,092 s each on 16 vCPUs (AMD EPYC, Intel Xeon).", "vibrations with outer waters by B3LYP-D4 in C-PCM water, in PySCF, 10 runs (45 to 61 atoms): 1,426 to 5,504 s each on 32 vCPUs (AMD EPYC).", "def2-TZVPD single points in PySCF, in three functionals in SMD water, 3 runs (45 atoms): 601 to 664 s each on 16 vCPUs (AMD EPYC).", "def2-TZVPD single points in PySCF, in three functionals in SMD water (64 atoms): 1,026 s on 60 vCPUs (Intel Xeon)."]}